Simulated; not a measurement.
{"material": "amorphous SiO₂/largely crystalline HfO₂ with an oxide layer of 50% Ca and 50% Sn", "family": "dipole layers between amorphous silica and largely crystalline hafnia", "design": {"dopant": "Sn", "codopant": "Ca", "share": 50}, "added_cations_1e14_per_cm2": {"Ca": 3.63, "Sn": 3.63}, "method": "Learned potentials made this structure. NEP89 quenched the two films, and PET-MAD relaxed them, and then, with every mass set to 25 u, melted the middle of the stack at 5000 K, held it at 3200 K for 4.5 ps, cooled it to 1400 K in 9 ps and then to 100 K, and relaxed it. r²SCAN at 500 eV (PAW, Γ point, dipole correction) then relaxed it for up to 12 steps, towards 0.12 eV/Å. Atoms tagged 0 stayed where the potentials put them, and those tagged 2 moved as one body. The undoped stacks' and crystalline oxides' values were calculated beforehand in the DFT code, with the same PAW files. A threshold shift is the vacuum step of a blank, which is the same stack with a layer of HfO₂, less this stack's.", "check_against_measurements": "This method missed its check: for six elements, differences between mean shifts were 0.32 V off, where 0.25 was allowed and predicting no change gives 0.44. That supports a large change's direction, and not its size. The other quantities are unchecked. No measured shift was compared for Ca. No measured shift was compared for Sn.", "limits": "There is no silicon channel, gate metal or fixed charge, and the layer was put at the interface by hand. The potentials have no explicit long-range electrostatics. PET-MAD's energies favour large dipoles more than r²SCAN's do, so it probably exaggerates differences between layers. The slab's free faces can set its gap. The melt's height is fixed by an assumed volume for each oxide, which the added thickness mostly repeats.", "note": "This is one small glass. Its step scatters from glass to glass by 0.6 to 1.2 V, depending on the layer, so only the mean of many is a prediction. A state's shares are as the DFT code divides it among the atoms, and another division would give other shares.", "zero_of_the_shifts": "The blank only adds HfO₂ to HfO₂, which should shift nothing, yet its vacuum step lies 0.26 ± 0.05 V from that of the stack with no layer, for an unknown cause. So the zero of these shifts is unsure by about that much, and those from the blank were mostly more negative than the measured ones.", "threshold_shift_of_all_cells_V": {"mean": -0.522, "standard_error": 0.074, "cells": 123, "mean_from_the_stack_with_no_layer": -0.273}, "r2SCAN": {"vacuum_step_hafnia_less_silica_eV": -0.385, "slab_gap_eV": 3.283, "highest_filled_state_shares": {"O": 0.95, "Si": 0.02, "Hf": 0.01, "Ca": 0.02, "Sn": 0.01}, "lowest_empty_state_shares": {"O": 0.59, "Si": 0.08, "Hf": 0.0, "Ca": 0.02, "Sn": 0.31}, "threshold_shift_V": -1.004, "largest_force_left_eV_per_angstrom": 0.099, "dopants": {"Ca": {"effective_coordination_number": 4.6, "oxygen_bond_angstrom": 2.337, "share_of_its_oxygens_on_Si": 0.61, "share_of_its_oxygens_on_Hf": 0.44}, "Sn": {"effective_coordination_number": 4.48, "oxygen_bond_angstrom": 1.991, "share_of_its_oxygens_on_Si": 0.61, "share_of_its_oxygens_on_Hf": 0.33}}, "Si_O_Si_bridges": 39, "oxygens_on_one_Si": 18, "O_O_bonds": 0}, "structure_from_the_learned_potentials": {"cell_angstrom": [10.5, 10.5, 29.0], "elements": "O O O Si O O Si Si O O O O O O Si O O Si Si O O O Si O O Si Si Si Si O O O Si Si O O O O O O O O O Si O Si O O O O O O Si Si Si O Si O Si O Si O O Si O Si Si O O O O O O O Hf O O O Hf O O O Hf O O O O Hf Hf Hf O Hf Hf Hf O Hf Hf O Hf O Hf Hf O O O Hf Hf O O O O O Hf O O O Hf O O O Hf Hf O Hf O Hf Hf O O O O O O O O O Hf O O O O O O O O Ca O O O O Sn O O Ca Sn O O Sn Ca Ca O Sn O O", "tags": "00101011101100111000011000001111010101111000110011001100011111110000110021212221121112122211212111211121221221111212221222212111111222112222121211111111111111111111", "positions_angstrom": [[1.993, 1.491, 8.854], [4.124, 2.274, 7.457], [2.947, 9.749, 11.062], [9.264, 4.665, 5.933], [8.748, 9.06, 10.229], [5.684, 2.677, 5.426], [6.216, 9.372, 8.473], [5.962, 3.209, 12.517], [8.621, 1.075, 10.707], [8.797, 4.752, 7.487], [7.734, 9.265, 15.009], [0.725, 6.048, 10.046], [2.145, 7.383, 7.917], [10.11, 0.345, 8.609], [6.187, 6.48, 9.344], [0.346, 10.323, 11.255], [3.571, 3.31, 9.776], [0.971, 0.713, 7.847], [4.201, 2.12, 5.851], [4.209, 0.537, 5.489], [8.827, 8.846, 5.942], [5.499, 4.65, 11.815], [9.647, 10.434, 10.165], [0.707, 1.694, 6.564], [6.186, 9.282, 5.922], [2.077, 8.446, 6.684], [9.853, 7.606, 6.252], [4.667, 9.713, 6.31], [5.08, 4.181, 15.244], [6.3, 7.739, 8.268], [9.625, 4.511, 14.579], [6.755, 5.004, 8.924], [0.854, 7.152, 8.882], [10.45, 5.928, 14.333], [7.365, 2.613, 7.556], [4.612, 6.332, 9.673], [4.688, 10.034, 7.898], [8.432, 1.565, 14.117], [1.41, 7.835, 12.003], [0.921, 8.58, 9.644], [2.61, 8.165, 16.051], [10.065, 7.369, 7.879], [2.804, 2.816, 5.278], [7.881, 3.848, 8.474], [5.091, 1.992, 12.115], [8.807, 2.604, 11.208], [1.689, 9.894, 7.289], [1.978, 3.761, 7.555], [10.179, 6.003, 12.591], [7.043, 7.095, 10.654], [3.549, 8.567, 6.009], [7.71, 10.076, 7.946], [2.62, 2.075, 15.583], [1.031, 6.297, 11.698], [2.926, 2.761, 8.424], [8.186, 3.61, 5.26], [1.425, 3.113, 6.17], [6.172, 9.604, 10.082], [7.336, 8.724, 10.914], [10.09, 2.86, 12.121], [6.686, 8.628, 13.916], [7.527, 3.239, 12.003], [6.092, 3.691, 14.064], [1.508, 9.162, 11.05], [9.304, 6.249, 5.516], [7.235, 2.443, 5.934], [7.643, 9.903, 6.335], [7.726, 0.898, 5.644], [8.733, 3.437, 9.77], [4.312, 5.553, 14.852], [0.268, 4.088, 5.599], [0.856, 7.983, 5.701], [8.35, 4.868, 23.688], [1.248, 7.03, 18.692], [1.806, 3.115, 23.312], [1.75, 4.665, 19.585], [8.348, 1.369, 23.684], [0.335, 10.116, 21.926], [9.721, 8.365, 22.213], [6.857, 2.733, 18.578], [4.081, 10.22, 17.934], [0.333, 3.117, 21.925], [5.534, 8.588, 18.597], [6.521, 10.424, 18.863], [9.908, 3.255, 18.225], [3.058, 10.123, 21.729], [3.892, 6.109, 17.843], [1.807, 10.116, 23.314], [1.807, 6.615, 23.308], [7.058, 6.616, 23.316], [4.215, 1.324, 20.04], [2.952, 3.066, 19.617], [4.473, 8.368, 22.21], [2.764, 10.323, 19.513], [3.101, 8.368, 23.68], [8.384, 9.955, 19.588], [8.1, 6.659, 19.624], [7.018, 8.372, 19.978], [7.054, 3.115, 23.312], [9.089, 10.27, 17.664], [8.441, 3.256, 19.631], [0.233, 5.208, 18.278], [0.658, 1.367, 23.74], [7.228, 9.11, 12.432], [3.101, 4.865, 23.678], [9.721, 1.366, 22.213], [0.269, 1.316, 17.918], [5.91, 8.37, 23.74], [5.583, 3.115, 21.922], [6.881, 7.026, 13.975], [1.961, 2.111, 17.093], [6.084, 4.575, 16.47], [5.446, 1.425, 18.017], [3.059, 6.618, 21.724], [5.608, 8.481, 16.637], [5.585, 6.618, 21.926], [4.468, 1.365, 22.212], [0.66, 4.869, 23.738], [9.51, 8.355, 20.075], [8.309, 10.116, 21.729], [7.056, 10.116, 23.312], [9.719, 4.866, 22.213], [8.351, 8.366, 23.686], [5.596, 4.789, 18.423], [0.66, 8.363, 23.739], [2.876, 6.436, 19.546], [8.12, 0.544, 15.764], [5.174, 9.201, 14.041], [9.161, 6.481, 17.899], [1.243, 10.01, 18.292], [7.092, 4.863, 19.814], [8.307, 6.616, 21.73], [0.335, 6.616, 21.918], [5.909, 4.866, 23.737], [9.276, 1.319, 19.989], [9.553, 4.998, 20.122], [4.472, 4.866, 22.208], [5.907, 1.366, 23.739], [3.054, 3.112, 21.725], [3.1, 1.368, 23.688], [4.28, 4.855, 20.118], [8.305, 3.12, 21.728], [3.896, 8.362, 19.899], [5.587, 10.117, 21.92], [1.59, 2.547, 14.422], [7.545, 6.752, 16.121], [1.632, 1.566, 19.675], [6.461, 6.709, 18.28], [1.546, 6.043, 14.29], [1.38, 5.094, 16.73], [10.13, 2.597, 14.186], [4.306, 3.15, 18.157], [6.29, 1.085, 16.292], [7.783, 5.588, 12.621], [4.124, 9.45, 15.714], [3.123, 0.558, 15.287], [2.292, 5.277, 11.872], [2.778, 6.182, 15.881], [4.339, 0.692, 10.611], [0.28, 8.326, 17.058], [3.951, 3.047, 15.532], [3.862, 4.949, 10.835], [9.74, 7.047, 15.225], [10.03, 1.469, 16.035]]}, "structure_after_r2SCAN": {"cell_angstrom": [10.5, 10.5, 29.0], "elements": "O O O Si O O Si Si O O O O O O Si O O Si Si O O O Si O O Si Si Si Si O O O Si Si O O O O O O O O O Si O Si O O O O O O Si Si Si O Si O Si O Si O O Si O Si Si O O O O O O O Hf O O O Hf O O O Hf O O O O Hf Hf Hf O Hf Hf Hf O Hf Hf O Hf O Hf Hf O O O Hf Hf O O O O O Hf O O O Hf O O O Hf Hf O Hf O Hf Hf O O O O O O O O O Hf O O O O O O O O Ca O O O O Sn O O Ca Sn O O Sn Ca Ca O Sn O O", "tags": "00101011101100111000011000001111010101111000110011001100011111110000110021212221121112122211212111211121221221111212221222212111111222112222121211111111111111111111", "positions_angstrom": [[1.993, 1.491, 8.854], [4.124, 2.274, 7.457], [2.913, 9.64, 11.105], [9.264, 4.665, 5.933], [8.747, 9.01, 10.204], [5.684, 2.677, 5.426], [6.221, 9.355, 8.471], [5.956, 3.098, 12.468], [8.57, 1.021, 10.639], [8.797, 4.752, 7.487], [7.714, 9.071, 14.989], [0.731, 6.03, 10.024], [2.145, 7.383, 7.917], [10.11, 0.345, 8.609], [6.178, 6.46, 9.322], [0.307, 10.302, 11.261], [3.572, 3.32, 9.764], [0.971, 0.713, 7.847], [4.201, 2.12, 5.851], [4.209, 0.537, 5.489], [8.827, 8.846, 5.942], [5.513, 4.571, 11.806], [9.63, 10.394, 10.146], [0.707, 1.694, 6.564], [6.186, 9.282, 5.922], [2.077, 8.446, 6.684], [9.853, 7.606, 6.252], [4.667, 9.713, 6.31], [5.053, 3.938, 15.193], [6.281, 7.723, 8.246], [9.59, 4.319, 14.494], [6.74, 4.986, 8.898], [0.854, 7.152, 8.882], [10.412, 5.738, 14.279], [7.365, 2.613, 7.556], [4.609, 6.309, 9.679], [4.688, 10.034, 7.898], [8.464, 1.326, 13.994], [1.275, 7.795, 12.034], [0.902, 8.57, 9.655], [2.577, 7.928, 15.973], [10.065, 7.369, 7.879], [2.804, 2.816, 5.278], [7.881, 3.848, 8.474], [5.06, 1.912, 12.04], [8.796, 2.535, 11.16], [1.689, 9.894, 7.289], [1.978, 3.761, 7.555], [10.152, 5.863, 12.541], [7.049, 7.048, 10.615], [3.549, 8.567, 6.009], [7.71, 10.076, 7.946], [2.61, 1.817, 15.443], [1.002, 6.242, 11.686], [2.926, 2.761, 8.424], [8.186, 3.61, 5.26], [1.425, 3.113, 6.17], [6.174, 9.557, 10.082], [7.343, 8.666, 10.903], [10.086, 2.757, 12.063], [6.667, 8.46, 13.887], [7.508, 3.14, 11.947], [6.098, 3.51, 14.023], [1.448, 9.117, 11.092], [9.304, 6.249, 5.516], [7.235, 2.443, 5.934], [7.643, 9.903, 6.335], [7.726, 0.898, 5.644], [8.739, 3.419, 9.754], [4.245, 5.276, 14.78], [0.268, 4.088, 5.599], [0.856, 7.983, 5.701], [8.341, 4.671, 23.612], [1.238, 6.814, 18.612], [1.797, 2.918, 23.236], [1.746, 4.466, 19.513], [8.339, 1.172, 23.608], [0.325, 9.919, 21.851], [9.712, 8.168, 22.137], [6.83, 2.53, 18.537], [4.058, 10.026, 17.816], [0.323, 2.92, 21.849], [5.521, 8.388, 18.51], [6.51, 10.22, 18.751], [9.905, 3.044, 18.165], [3.048, 9.926, 21.653], [3.856, 5.886, 17.763], [1.798, 9.919, 23.238], [1.798, 6.418, 23.232], [7.048, 6.419, 23.24], [4.211, 1.123, 19.954], [2.953, 2.874, 19.559], [4.464, 8.171, 22.134], [2.759, 10.131, 19.422], [3.092, 8.171, 23.604], [8.362, 9.766, 19.514], [8.084, 6.463, 19.553], [7.0, 8.179, 19.896], [7.044, 2.918, 23.237], [9.086, 10.104, 17.572], [8.434, 3.048, 19.563], [0.22, 4.996, 18.221], [0.649, 1.17, 23.664], [7.243, 8.992, 12.43], [3.092, 4.668, 23.602], [9.711, 1.169, 22.137], [0.274, 1.119, 17.818], [5.9, 8.173, 23.664], [5.574, 2.918, 21.846], [6.847, 6.859, 13.919], [1.955, 1.831, 16.945], [6.048, 4.347, 16.415], [5.437, 1.234, 17.918], [3.05, 6.421, 21.648], [5.565, 8.25, 16.548], [5.576, 6.421, 21.85], [4.459, 1.168, 22.137], [0.651, 4.672, 23.662], [9.493, 8.168, 19.98], [8.299, 9.919, 21.653], [7.047, 9.919, 23.236], [9.71, 4.67, 22.137], [8.342, 8.169, 23.61], [5.59, 4.573, 18.376], [0.651, 8.166, 23.663], [2.864, 6.237, 19.47], [8.126, 0.363, 15.682], [5.15, 9.013, 13.979], [9.145, 6.272, 17.828], [1.233, 9.8, 18.222], [7.091, 4.659, 19.747], [8.298, 6.419, 21.654], [0.326, 6.418, 21.842], [5.9, 4.669, 23.661], [9.26, 1.118, 19.93], [9.545, 4.799, 20.046], [4.463, 4.669, 22.132], [5.898, 1.168, 23.663], [3.045, 2.915, 21.649], [3.09, 1.171, 23.612], [4.278, 4.662, 20.043], [8.296, 2.923, 21.652], [3.891, 8.17, 19.807], [5.578, 9.92, 21.844], [1.588, 2.333, 14.289], [7.512, 6.536, 16.067], [1.634, 1.382, 19.557], [6.434, 6.501, 18.217], [1.506, 5.85, 14.246], [1.354, 4.827, 16.662], [10.125, 2.418, 14.11], [4.277, 2.953, 18.075], [6.317, 0.936, 16.208], [7.783, 5.459, 12.576], [4.072, 9.222, 15.641], [3.074, 0.297, 15.104], [2.311, 5.286, 11.851], [2.745, 5.944, 15.839], [4.267, 0.598, 10.604], [0.23, 8.117, 17.023], [3.972, 2.748, 15.438], [3.883, 4.923, 10.851], [9.69, 6.848, 15.166], [10.004, 1.339, 15.951]]}, "run_times": ["melt and quench of 2 cells with the learned potential PET-MAD, 64 runs (164 atoms): 2,916 to 5,098 s each on 4 vCPUs (AMD EPYC, Intel Xeon).", "r²SCAN relaxation, 128 runs (164 atoms): 119 to 1,020 s each on 16 vCPUs (AMD EPYC, Intel Xeon).", "HSE06 single point, 2 runs (164 atoms): 821 to 843 s each on 16 vCPUs (Intel Xeon)."]}